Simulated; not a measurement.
{"material": "amorphous Al₇₈Hf₂₂ oxide", "nominal_atomic_percent": {"Al": 29.89, "Hf": 8.43, "O": 61.69}, "how_its_cells_were_made": "The learned potential PET-MAD-S 1.6 cooled 6 melts of about 100 atoms (starting temperature 3700 to 4200 K) at 81 to 93 K/ps, with its pressure corrected to DFT's, to 45% of their starting temperature, and then to 300 K in a few ps. VASP, in r²SCAN+rVV10 without spin, then relaxed each glass's atoms and volume at 0 K. Springs kept the hot anions from pairing. So fast a quench leaves more disorder than a real glass has, and the composition may really crystallise or unmix.", "cell": "Number 6 of 6. One cell's values scatter about the glass's.", "atoms_in_the_cell": {"Al": 30, "Hf": 9, "O": 63}, "structure": {"method": "A learned potential's quench, last relaxed in r²SCAN+rVV10 by our DFT code.", "cubic_cell_side_angstrom": 10.544, "positions_angstrom": {"Al": [[0.44, 2.89, 1.03], [8.39, 3.14, 0.06], [1.69, 9.65, 2.0], [8.35, 7.56, 5.46], [9.23, 5.84, 0.61], [7.03, 10.03, 7.12], [5.61, 3.0, 8.84], [2.62, 3.0, 10.03], [6.76, 5.23, 7.86], [0.14, 6.45, 2.72], [5.01, 4.79, 5.55], [2.15, 4.29, 2.6], [8.47, 7.32, 8.36], [0.1, 5.13, 5.2], [2.53, 6.89, 4.28], [5.54, 1.77, 0.57], [8.95, 0.46, 1.7], [7.44, 8.72, 3.11], [7.83, 5.7, 3.66], [0.03, 9.37, 4.05], [4.35, 0.0, 8.12], [4.1, 9.71, 0.72], [10.2, 9.23, 7.38], [6.17, 0.29, 3.88], [3.18, 2.34, 6.95], [8.79, 0.85, 8.83], [5.35, 3.17, 3.38], [6.48, 2.09, 6.46], [3.5, 6.87, 1.43], [6.17, 4.8, 1.37]], "Hf": [[5.2, 7.9, 5.38], [2.38, 5.32, 7.26], [10.07, 4.23, 8.35], [2.85, 1.53, 3.28], [6.97, 9.2, 10.25], [0.98, 7.37, 9.89], [4.78, 6.69, 9.45], [1.49, 0.02, 9.36], [2.47, 10.04, 5.78]], "O": [[8.53, 5.43, 8.03], [7.8, 1.07, 7.4], [5.86, 3.24, 5.09], [9.01, 5.81, 5.01], [0.59, 4.9, 3.51], [3.69, 6.65, 7.75], [5.99, 10.09, 8.57], [6.99, 8.47, 6.29], [3.21, 8.55, 1.83], [3.58, 3.54, 3.36], [9.18, 2.58, 9.06], [6.4, 0.54, 5.59], [0.43, 6.48, 1.05], [4.87, 1.81, 7.55], [3.46, 10.12, 9.62], [9.45, 7.66, 6.87], [0.88, 7.82, 3.55], [0.91, 5.71, 8.63], [1.84, 10.29, 3.78], [3.21, 8.39, 4.86], [5.66, 0.07, 0.79], [1.27, 2.58, 2.63], [3.63, 4.0, 6.33], [7.04, 7.17, 4.14], [7.57, 8.39, 1.4], [4.96, 1.39, 3.3], [1.24, 1.83, 10.3], [0.28, 4.03, 6.53], [9.37, 7.1, 9.86], [2.36, 3.4, 8.32], [5.65, 3.13, 1.62], [4.27, 2.4, 10.02], [8.96, 6.08, 2.38], [6.1, 5.91, 6.37], [7.67, 4.79, 0.45], [2.92, 1.47, 5.35], [2.94, 0.43, 1.55], [8.92, 8.73, 4.23], [4.22, 6.17, 4.74], [4.95, 5.95, 0.98], [1.54, 6.13, 5.6], [1.12, 9.24, 0.32], [0.43, 9.67, 5.8], [2.57, 0.68, 7.63], [6.74, 7.07, 8.83], [2.87, 6.81, 10.32], [10.35, 0.3, 8.23], [5.41, 4.78, 9.06], [6.51, 4.72, 3.14], [9.3, 2.21, 1.36], [2.64, 6.04, 2.69], [6.76, 3.48, 7.52], [5.75, 9.14, 3.79], [1.09, 8.69, 8.31], [6.82, 2.36, 10.04], [8.44, 0.17, 10.52], [2.07, 4.01, 0.81], [7.65, 0.15, 2.89], [10.02, 4.24, 0.07], [5.1, 8.35, 10.53], [4.29, 9.48, 6.68], [10.38, 10.16, 2.4], [8.38, 9.23, 8.4]]}}, "density": {"method": "The volume that VASP's r²SCAN+rVV10 gave after the learned potential's quench.", "known_error": "It was 4% from the measured density (root mean square) in 45 oxide glasses and dense films.", "g_per_cm3": 4.85}, "thermal_conductivity": {"method": "Calculated by the harmonic theory of Allen and Feldman, in r²SCAN+rVV10 without spin, by our plane-wave PAW DFT code. That relaxed the cell's atoms again at its volume, to 0.003 eV/Å, and found its force constants by perturbation theory, at 500 eV and Γ. They were interpolated to 4×4×4 wavevectors, with the long-ranged forces of the Born charges. A mode's diffusivity sums its couplings to the others by the heat flux, and we gave that sum's delta function a Gaussian's standard deviation of 1.4 meV, which is four spacings of the lower half of the modes. The modes have Bose–Einstein statistics, and the structure is frozen at every temperature. Anharmonicity, the long free paths of sound waves, any electrons' heat and a film's interfaces are left out.", "known_error": "It usually reads low, and it failed its check on films. For about 55 bulk oxide glasses at room temperature, it gave a median 0.8 of the measured value, and 0.65 to 1.1 for eight in ten. About a quarter of those were measured as diffusivities, which we multiplied by our own heat capacities. For 19 oxide and nitride films the median was 0.8 too, but that range was 0.5 to 1.6, and it predicted the changes between one laboratory's films no better than assuming none. In–Zn and In–Ga–Zn oxides read 0.45 to 0.75, and no oxide of Hf or Zr could be checked. Other temperatures are nearly unchecked, and the cold values can be much lower still, as Si₃N₄'s was at 100 K.", "at_300_k_w_per_m_k": 1.0, "along_x_y_and_z_at_300_k_w_per_m_k": [0.967, 1.01, 1.03], "by_temperature_w_per_m_k": {"100 K": 0.365, "150 K": 0.584, "200 K": 0.763, "250 K": 0.9, "300 K": 1.0, "400 K": 1.14, "500 K": 1.21, "600 K": 1.26}}, "dielectric_response": {"method": "Perturbation theory in r²SCAN+rVV10 by our DFT code, on a shifted 2×2×2 mesh, with the ions' part from the harmonic modes at Γ. One soft mode can dominate that part in a cell.", "known_error": "These weren't themselves checked against measurements. In 356 oxide cells both constants were a median 2% above those of a method in VASP, whose static constant erred by about 25% against measured oxides. That one was 1.6 to 1.8 times too high for five of nine films with much La or Zr, and only 0.4 to 0.6 of the four highest measured constants, those of Nb₂O₅, SrTa₂O₆, LaLuO₃ and a bismuth borate.", "electronic_dielectric_constant": 3.13, "static_dielectric_constant": 9.66, "mean_born_charges_e": {"Al": 2.84, "Hf": 4.5, "O": -2.0}}, "run_times": ["r²SCAN+rVV10 relaxation, perturbation theory with a field and Allen–Feldman sums in our DFT code (102 atoms): 431 s on 16 vCPUs (AMD EPYC)."]}